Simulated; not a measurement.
{"formula": "Cs2TaCl6", "space_group": "Fm-3m", "property": "dielectric response", "method": {"name": "r²SCAN+rVV10 finite displacements for the vibrations and the Born charges, by forces and Berry phases, and HSE06 perturbation theory for the electronic permittivity, at 0 K, in its magnetic order and averaged over that order's domains", "program": "dft", "known_error": "In our tests of this method on magnetic insulators in which HSE06 gave a value, most of them with a U, the electronic permittivity was typically 5% from the measured one (12 crystals, whose mean errors reached 10%), and the static one typically 7% (15, many measured at room temperature, whose mean errors reached 21%), but no tested crystal had a moment on a 4d or 5d metal."}, "notes": ["Perturbation theory here doesn't take r²SCAN with spin, so the electronic permittivity is HSE06's, on the same structure.", "The indices and the reflectance, at normal incidence, hold well below the gap and above the vibrations, and the polarisability is by Clausius and Mossotti's relation.", "Tensors have x along a and y in the plane of a and b, and a Born tensor is that of the atom at its site's listed position, with a row for each direction of the field.", "The listed frequencies are harmonic, at Γ and transverse, with each degenerate set given once. Stability away from Γ wasn't calculated.", "The values leave out spin–orbit coupling.", "The remaining notes are on the crystal's structure and ground state.", "Without a U, the gap in r²SCAN+rVV10 of a compound with moments on an open d shell can be several times too narrow.", "The magnetic orders were compared without spin–orbit coupling, which is strong on Ta, and can change which is lowest.", "r²SCAN+rVV10 can choose the wrong magnetic order, or give one to a crystal that really has none."], "caution": "Some of these results are doubtful; see the notes after them.", "structure": {"cell": {"a": 10.217}, "sites": [["Cs", "8c", 0.25, 0.25, 0.25], ["Ta", "4a", 0, 0, 0], ["Cl", "24e", 0.2365, 0, 0]], "relaxed_in": "r²SCAN+rVV10", "starting_structure": "a measured one from the Crystallography Open Database"}, "values": {"static_permittivity": 5.28, "electronic_permittivity": 3.01, "ionic_permittivity": 2.27, "refractive_index": 1.73, "principal_refractive_indices": [1.735, 1.735, 1.735], "birefringence": 0.0, "reflectance_below_the_gap": 0.072, "electronic_polarisability_Å3_per_formula_unit": 25.5, "static_permittivity_tensor": [[5.28, 0, 0], [0, 5.28, 0], [0, 0, 5.28]], "electronic_permittivity_tensor": [[3.01, 0, 0], [0, 3.01, 0], [0, 0, 3.01]], "born_charges_e": [{"site": "Cs", "mean": 1.33}, {"site": "Ta", "mean": 3.85}, {"site": "Cl", "mean": -1.09, "tensor": [[-1.82, 0, 0], [0, -0.72, 0], [0, 0, -0.72]]}], "infrared_active_frequencies_cm-1": [68, 156, 291], "permittivity_that_each_adds": [1.06, 0.7, 0.51], "other_optical_frequencies_cm-1": [56, 71, 121, 171, 230, 337], "highest_polar_longitudinal_frequency_cm-1": 317}, "ground_state": {"method": "r²SCAN+rVV10", "program": "dft", "energy_above_hull_meV_per_atom": 0, "magnetic_order": "ferromagnetic"}, "notes_on_the_results": {"notes": ["Of the 2.27 that the ions add to the mean permittivity, 1.06 comes from the vibration at 68 cm⁻¹ (kinetic energy 58% Cs, 27% Ta and 15% Cl), 0.70 from that at 156 cm⁻¹ (74% Cl and 24% Ta) and 0.51 from that at 291 cm⁻¹ (79% Cl and 21% Ta). The polar vibrations' mean frequency, weighted by what each adds and taken over inverse squares, is 93 cm⁻¹.", "The lowest optical vibration's kinetic energy is 98% Cs, and the highest one's 100% Cl.", "Where the gap without exact exchange is narrow or closed, as it is here, HSE06's electronic permittivity can be far off.", "The structure's symmetry forbids piezoelectricity.", "For comparison, the crystal was relaxed again and calculated wholly in PBEsol, with a U of 2.5 eV on Ta, without dispersion forces. Its volume there is 2.4% larger. Its gap on the k-mesh is then 1.14 eV. That gives a mean electronic permittivity of 3.17 and a static one of 6.52, with the lowest vibration at 46 cm⁻¹. That relaxation, and any run in PBEsol with phonons or Berry phases, count in this record's times, but not in its values.", "The remaining notes are on the crystal's structure and ground state.", "A distortion to a lower symmetry strains the crystal by up to 0.8% and shifts atoms by up to 0.03 Å, which is averaged out in the structure that is given."]}, "run_times": {"this_property": ["r²SCAN+rVV10 finite-difference Γ-point phonons with their ground state (9 atoms, 175 k-points, spin-polarised): 6.2 min on 16 vCPUs (AMD EPYC).", "r²SCAN+rVV10 single point with Berry-phase polarisation, 8 runs (9 atoms, 6×6×6 k-mesh, spin-polarised): 8 to 38 s each on 16 vCPUs (AMD EPYC), summing to 2.9 min.", "HSE06 single point (9 atoms, 3×3×3 k-mesh, spin-polarised): 24 s on 16 vCPUs (AMD EPYC).", "HSE06 DFPT permittivity and Born charges with their ground state (9 atoms, 3×3×3 k-mesh, further k-points of its own for the field's response, spin-polarised): 83 s on 32 vCPUs (AMD EPYC).", "PBEsol+U single point, 4 runs (9 atoms, spin-polarised): from 6 s (3×3×3 k-mesh, light settings) to 9 s (50 k-points) on 4 vCPUs (AMD EPYC), summing to 30 s.", "PBEsol+U search for the lowest filling of the orbitals, 2 runs (9 atoms, 2×2×2 k-mesh, spin-polarised, light settings): 3 to 35 s each on 4 vCPUs.", "PBEsol+U relaxation (9 atoms, 50 k-points, spin-polarised, 6 steps): 17 s on 4 vCPUs (AMD EPYC).", "PBEsol+U relaxation (9 atoms, 5×5×5 k-mesh, spin-polarised, 2 steps): 8 s on 16 vCPUs (AMD EPYC).", "PBEsol+U single point with band energies, 3 runs (9 atoms, 5×5×5 k-mesh, spin-polarised): from 14 s (bands at 22 k-points) to 17 s (bands at 33 k-points) on 4 vCPUs (AMD EPYC), summing to 45 s.", "PBEsol+U DFPT Γ-point phonons, permittivity and Born charges with their ground state (9 atoms, 108 k-points, 144-point k-mesh for the field's response in a reduced basis, 480-point k-mesh for the sum of the electric susceptibility, spin-polarised): 3.5 min on 16 vCPUs (AMD EPYC).", "Together these used 4.4 vCPU-hours."]}}